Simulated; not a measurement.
{"material": "amorphous Al₀.₆Zr₀.₄O₁.₄₆N₀.₁₆ on InAs", "family": "amorphous insulators on silicon, germanium and other cubic channels", "design": {"channel": "InAs", "host": "Al", "guest": "Zr", "share": 0.4, "nitrogen": 0.1}, "what": "one cell of amorphous Al₀.₆Zr₀.₄O₁.₄₆N₀.₁₆", "formula": "Al27Zr18N7O66", "method": "Quenched from the melt with the learned potential PET-MAD, which also gave the vibrations, and relaxed with its cell in r²SCAN (our DFT code). The gap with vibrations is from one snapshot, so its difference from the gap at rest is noisy. A gap is at Γ. It passes over one filled level for every 20 anions, and up to as many empty ones that are spread over fewer than ten atoms. The optical permittivity is from r²SCAN in VASP.", "check_against_measurements": {"summary": "This method failed its check, against internal photoemission from one group on 12 channels and photoemission from seven groups on silicon. Between channels, a change in the insulator's conduction edge over the channel's valence edge was 0.68 eV off (root mean square), where 0.5 was allowed and predicting no change gives 0.70. A change of insulator was 0.69 eV off for electrons, against 0.64, and 0.87 for holes, against 0.92. Without silica, both were about twice as far off as predicting no change. Against internal photoemission, the conduction edges of insulators other than silica lay 0.5 eV too low on silicon, on average, and 0.5 eV too high on germanium. Barriers for holes were 0.7 eV too high on average, and Al₂O₃'s and HfO₂'s on silicon 0.9 to 2.3 eV too high. Nine of the alloy channels weren't compared, SiGe among them. The channel's gap, which the barrier for electrons subtracts, is unchecked, as are the density, the permittivity and the bonds.", "properties": {}}, "caveats": ["By our own rule, a cell is partly crystallised if its cations' strongest Bragg peak is over half a perfect crystal's. Glassy ones have 0.15 to 0.4 of it, and some lie between.", "The hybrid's gaps of these glasses can miss those of real films by about 2 eV either way. Silica's is 9.9 eV against a measured 8.9 (Afanas'ev and Stesmans, 2000)."], "quench_ps": 14.7, "partly_crystallised": false, "density_g_cm3": 4.13, "optical_permittivity_zz": 3.699, "gap_ev": {"r2scan": 3.853, "hse06": 4.773, "dielectric_dependent_pbe0": 5.704, "dielectric_dependent_pbe0_with_vibrations": 5.375}, "cations": {"Al": {"anions_around": 4.407, "median_bond_angstrom": 1.817}, "Zr": {"anions_around": 6.333, "median_bond_angstrom": 2.131}}, "largest_force_left_ev_angstrom": 0.031, "structure_from_learned_potential": {"lattice_angstrom": [[11.255, 0.0, 0.0], [0.0, 11.255, 0.0], [0.0, 0.0, 11.255]], "sites_fractional": [["O", 0.0524, 0.7991, 0.5094], ["Al", 0.5724, 0.3475, 0.2528], ["Zr", 0.6214, 0.2583, 0.5421], ["Al", 0.761, 0.7821, 0.0486], ["Zr", 0.2126, 0.5006, 0.8315], ["O", 0.2003, 0.8479, 0.3521], ["O", 0.4942, 0.4828, 0.3186], ["O", 0.4607, 0.6376, 0.5007], ["O", 0.4025, 0.3219, 0.2114], ["Zr", 0.4912, 0.8288, 0.5043], ["O", 0.5998, 0.3609, 0.6984], ["Al", 0.6279, 0.965, 0.7584], ["O", 0.1166, 0.1168, 0.8788], ["N", 0.1932, 0.2954, 0.3097], ["Zr", 0.5118, 0.6532, 0.1913], ["Al", 0.7533, 0.71, 0.7733], ["O", 0.5988, 0.0467, 0.2115], ["Al", 0.2099, 0.8707, 0.5146], ["N", 0.7892, 0.2075, 0.5142], ["Zr", 0.8403, 0.1349, 0.6796], ["O", 0.5813, 0.9632, 0.9117], ["O", 0.9155, 0.4634, 0.6465], ["O", 0.9618, 0.3017, 0.3482], ["O", 0.0403, 0.4193, 0.8596], ["O", 0.5546, 0.233, 0.3704], ["O", 0.679, 0.5844, 0.7094], ["Zr", 0.3582, 0.0362, 0.65], ["O", 0.1979, 0.146, 0.1244], ["Zr", 0.2503, 0.5746, 0.0924], ["N", 0.933, 0.5478, 0.2944], ["O", 0.1685, 0.4055, 0.6764], ["O", 0.2139, 0.652, 0.9296], ["Zr", 0.4539, 0.3577, 0.0005], ["O", 0.7718, 0.9066, 0.1595], ["O", 0.7312, 0.3737, 0.2919], ["O", 0.4061, 0.2958, 0.8217], ["O", 0.3502, 0.9605, 0.4885], ["O", 0.418, 0.9536, 0.0661], ["Al", 0.5462, 0.4977, 0.7576], ["Zr", 0.2479, 0.7945, 0.8052], ["O", 0.6747, 0.6345, 0.342], ["O", 0.0081, 0.2159, 0.671], ["Zr", 0.0724, 0.4503, 0.3528], ["Al", 0.3305, 0.4105, 0.3271], ["Al", 0.9284, 0.8636, 0.8126], ["O", 0.2309, 0.526, 0.2713], ["Al", 0.0995, 0.087, 0.7176], ["Al", 0.7566, 0.735, 0.4405], ["Zr", 0.3331, 0.3161, 0.6511], ["O", 0.569, 0.4823, 0.9117], ["O", 0.341, 0.418, 0.4885], ["O", 0.8253, 0.8592, 0.3764], ["O", 0.4244, 0.5274, 0.095], ["Al", 0.546, 0.2271, 0.7681], ["O", 0.9773, 0.0339, 0.0605], ["O", 0.3995, 0.1759, 0.0206], ["Al", 0.7187, 0.9697, 0.3049], ["Al", 0.8355, 0.0458, 0.127], ["O", 0.8879, 0.8435, 0.9674], ["O", 0.0858, 0.8568, 0.8751], ["O", 0.2703, 0.4242, 0.9835], ["O", 0.6502, 0.7726, 0.5406], ["Al", 0.966, 0.6345, 0.162], ["Al", 0.7554, 0.2657, 0.9598], ["O", 0.1933, 0.916, 0.0784], ["Al", 0.3019, 0.2032, 0.2236], ["Al", 0.7736, 0.5124, 0.6013], ["N", 0.6643, 0.1196, 0.7162], ["O", 0.3132, 0.9759, 0.8244], ["O", 0.7492, 0.8661, 0.7641], ["O", 0.6041, 0.2417, 0.9115], ["Zr", 0.0081, 0.6498, 0.6009], ["O", 0.1213, 0.5507, 0.4956], ["Zr", 0.5635, 0.0976, 0.0456], ["O", 0.7482, 0.1266, 0.0338], ["Al", 0.5133, 0.083, 0.3385], ["Al", 0.7709, 0.5303, 0.2486], ["N", 0.3804, 0.5127, 0.722], ["O", 0.3428, 0.7254, 0.1402], ["O", 0.8171, 0.6544, 0.1262], ["O", 0.5923, 0.2884, 0.11], ["O", 0.8699, 0.2128, 0.8584], ["Al", 0.4909, 0.8467, 0.9732], ["O", 0.1598, 0.6456, 0.7096], ["Al", 0.0393, 0.881, 0.0313], ["Al", 0.9891, 0.163, 0.9591], ["O", 0.4072, 0.7677, 0.8729], ["Al", 0.9726, 0.4147, 0.0033], ["N", 0.9813, 0.2725, 0.0781], ["Al", 0.5705, 0.5506, 0.4362], ["O", 0.1725, 0.9611, 0.6402], ["O", 0.5894, 0.7685, 0.0741], ["O", 0.727, 0.6744, 0.9223], ["O", 0.0498, 0.5378, 0.0723], ["Al", 0.0193, 0.3646, 0.7118], ["O", 0.9121, 0.7176, 0.744], ["O", 0.9526, 0.9988, 0.7295], ["Zr", 0.0538, 0.1928, 0.2295], ["O", 0.3067, 0.7702, 0.5975], ["O", 0.8075, 0.4206, 0.9805], ["O", 0.8151, 0.1078, 0.2748], ["O", 0.8413, 0.6346, 0.5232], ["Zr", 0.2993, 0.5826, 0.5746], ["O", 0.6454, 0.5268, 0.1412], ["O", 0.3693, 0.0712, 0.2787], ["Al", 0.8156, 0.25, 0.3576], ["O", 0.4625, 0.7998, 0.3125], ["O", 0.0246, 0.782, 0.1667], ["Al", 0.6969, 0.5356, 0.9917], ["O", 0.0364, 0.0243, 0.3098], ["O", 0.5061, 0.9212, 0.6678], ["O", 0.6634, 0.4506, 0.5085], ["Zr", 0.3237, 0.8863, 0.2232], ["O", 0.2329, 0.1715, 0.6757], ["Zr", 0.2648, 0.0541, 0.9805], ["Zr", 0.0123, 0.8618, 0.3347], ["O", 0.5996, 0.9775, 0.4178], ["N", 0.4592, 0.1854, 0.6127]]}, "structure_after_r2scan": {"lattice_angstrom": [[11.202, -0.061, -0.168], [-0.061, 11.146, 0.034], [-0.168, 0.034, 11.352]], "sites_fractional": [["O", 0.0533, 0.7958, 0.5051], ["Al", 0.5582, 0.3329, 0.2668], ["Zr", 0.6235, 0.2524, 0.552], ["Al", 0.7571, 0.7965, 0.0234], ["Zr", 0.2181, 0.497, 0.8309], ["O", 0.2013, 0.8429, 0.3504], ["O", 0.4928, 0.4772, 0.3225], ["O", 0.4654, 0.6376, 0.5089], ["O", 0.3959, 0.3101, 0.2307], ["Zr", 0.4963, 0.8277, 0.512], ["O", 0.5998, 0.3676, 0.7015], ["Al", 0.6282, 0.9789, 0.7652], ["O", 0.1181, 0.116, 0.8813], ["N", 0.184, 0.2927, 0.3149], ["Zr", 0.5203, 0.6519, 0.1934], ["Al", 0.7341, 0.7355, 0.7356], ["O", 0.5963, 0.0427, 0.2183], ["Al", 0.2118, 0.8698, 0.5101], ["N", 0.7899, 0.1971, 0.5181], ["Zr", 0.8409, 0.1203, 0.6807], ["O", 0.5862, 0.9675, 0.916], ["O", 0.9153, 0.4618, 0.6517], ["O", 0.954, 0.3037, 0.3424], ["O", 0.046, 0.4156, 0.8586], ["O", 0.5511, 0.2177, 0.383], ["O", 0.6778, 0.5846, 0.7036], ["Zr", 0.3581, 0.0339, 0.6543], ["O", 0.1963, 0.1483, 0.1256], ["Zr", 0.2529, 0.5678, 0.0929], ["N", 0.9211, 0.5559, 0.2802], ["O", 0.1691, 0.4059, 0.6746], ["O", 0.2165, 0.6468, 0.9303], ["Zr", 0.4623, 0.3646, 0.9993], ["O", 0.7714, 0.9045, 0.1534], ["O", 0.7208, 0.3618, 0.3007], ["O", 0.4113, 0.3065, 0.823], ["O", 0.3611, 0.9587, 0.4902], ["O", 0.4203, 0.9523, 0.0663], ["Al", 0.5483, 0.5049, 0.7613], ["Zr", 0.2456, 0.7916, 0.8101], ["O", 0.668, 0.6328, 0.352], ["O", 0.0062, 0.2124, 0.6716], ["Zr", 0.0648, 0.454, 0.3436], ["Al", 0.324, 0.4067, 0.3323], ["Al", 0.9278, 0.8662, 0.8074], ["O", 0.2286, 0.5236, 0.2714], ["Al", 0.1039, 0.0871, 0.7173], ["Al", 0.7546, 0.7338, 0.4495], ["Zr", 0.3358, 0.3176, 0.6523], ["O", 0.5744, 0.4948, 0.9154], ["O", 0.3409, 0.4189, 0.4905], ["O", 0.8225, 0.8524, 0.3743], ["O", 0.4303, 0.5204, 0.1032], ["Al", 0.5486, 0.2361, 0.7753], ["O", 0.9814, 0.0393, 0.0691], ["O", 0.4021, 0.1775, 0.0115], ["Al", 0.7194, 0.9627, 0.3007], ["Al", 0.8369, 0.0447, 0.1264], ["O", 0.8851, 0.8675, 0.9578], ["O", 0.0852, 0.8497, 0.8781], ["O", 0.2744, 0.4205, 0.9834], ["O", 0.6663, 0.7728, 0.5677], ["Al", 0.9558, 0.6351, 0.1448], ["Al", 0.7665, 0.2682, 0.9556], ["O", 0.1935, 0.9149, 0.0803], ["Al", 0.2926, 0.195, 0.2386], ["Al", 0.7718, 0.5072, 0.6069], ["N", 0.6639, 0.1325, 0.7182], ["O", 0.3091, 0.9755, 0.8265], ["O", 0.7599, 0.8984, 0.7514], ["O", 0.6096, 0.2506, 0.9182], ["Zr", 0.0054, 0.6486, 0.6011], ["O", 0.1135, 0.5486, 0.4898], ["Zr", 0.5638, 0.1028, 0.0526], ["O", 0.748, 0.1353, 0.0418], ["Al", 0.5109, 0.068, 0.3452], ["Al", 0.7622, 0.5142, 0.2652], ["N", 0.3801, 0.5167, 0.7219], ["O", 0.3455, 0.7196, 0.1389], ["O", 0.8278, 0.657, 0.0604], ["O", 0.5796, 0.287, 0.1215], ["O", 0.8729, 0.2034, 0.8588], ["Al", 0.4939, 0.8478, 0.9735], ["O", 0.1586, 0.6445, 0.7091], ["Al", 0.0376, 0.8844, 0.03], ["Al", 0.9945, 0.164, 0.9606], ["O", 0.4066, 0.7674, 0.8745], ["Al", 0.9741, 0.4187, 0.9974], ["N", 0.9784, 0.2765, 0.0752], ["Al", 0.5654, 0.5435, 0.4427], ["O", 0.1765, 0.9657, 0.6293], ["O", 0.5913, 0.7684, 0.0749], ["O", 0.7016, 0.709, 0.8909], ["O", 0.0544, 0.5366, 0.0747], ["Al", 0.021, 0.3617, 0.7111], ["O", 0.9005, 0.7275, 0.7283], ["O", 0.9681, 0.9946, 0.7244], ["Zr", 0.0465, 0.1917, 0.2273], ["O", 0.3083, 0.7701, 0.596], ["O", 0.8104, 0.4275, 0.9681], ["O", 0.8176, 0.1019, 0.2757], ["O", 0.8408, 0.6236, 0.5181], ["Zr", 0.297, 0.5833, 0.5749], ["O", 0.6617, 0.5405, 0.1423], ["O", 0.3657, 0.0604, 0.2811], ["Al", 0.8127, 0.2401, 0.363], ["O", 0.4636, 0.7943, 0.3174], ["O", 0.0173, 0.7831, 0.1605], ["Al", 0.7112, 0.5602, 0.986], ["O", 0.038, 0.0197, 0.3105], ["O", 0.5097, 0.9209, 0.6747], ["O", 0.6644, 0.4428, 0.5088], ["Zr", 0.323, 0.8783, 0.2215], ["O", 0.2363, 0.1724, 0.6834], ["Zr", 0.267, 0.0561, 0.9844], ["Zr", 0.0107, 0.8554, 0.3303], ["O", 0.6058, 0.963, 0.42], ["N", 0.4582, 0.1856, 0.6204]]}, "run_times": ["r²SCAN and HSE06 on the channel's crystal in our DFT code (8 atoms): 52 s on 16 vCPUs (AMD EPYC).", "melt, quench and vibrations of the glass with PET-MAD, 6 runs (118 atoms): 1,166 to 4,016 s each on 4 vCPUs (AMD EPYC, Intel Xeon).", "r²SCAN relaxation of the glass in our DFT code, 6 runs (118 atoms): 136 to 766 s each on 16 vCPUs (AMD EPYC, Intel Xeon).", "levels of the glass in our DFT code, once with HSE06 and twice with dielectric-dependent PBE0, 6 runs (118 atoms): 195 to 764 s each on 16 vCPUs (AMD EPYC, Intel Xeon).", "melt and quench of the insulator on the channel with PET-MAD, 10 runs (270 atoms): 1,027 to 1,771 s each on 16 vCPUs (AMD EPYC).", "r²SCAN relaxation of the stack in our DFT code, 10 runs (270 atoms): 375 to 849 s each on 16 vCPUs (AMD EPYC, Intel Xeon)."]}